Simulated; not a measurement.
{"series": "Core levels of the products of the adsorption of SiMe3Cl on monoclinic HfO₂(001)", "what_changes": "how the surface is ended", "about": "These values are gathered from the members' own records, and the series may have further members that aren't given here. A pair of members is compared in the methods that have both. The methods disagree on it if two put it in opposite orders, each by more than any stated margin, and it's otherwise too close to tell if one is within that margin. Signs are counted likewise. A percentage is null where the mean size is within the margin. Agreement between methods doesn't show that they're right.", "quantities": [{"quantity": "Si 2p3/2 binding energy from the clean face's vacuum level, in eV", "methods_and_checks": ["Plane-wave PAW DFT in VASP 6.6.1, as the difference of total energies with and without a core hole, corrected on a surface for the hole's periodic images. Each functional takes the same structure, which r²SCAN+rVV10 in our DFT code relaxed, mostly from a learned potential's proposal. Each element's binding energies are tied to one measured line, so the functionals' agreement on their size shows little, and it's their changes between members that test them. The runs have a frozen core, and on our test molecules r²SCAN's 2p shifts of Al, Si, P and S were on average 6 to 7% larger than all-electron PySCF's, by up to 0.6 eV, and some metals' were off by as large a share or more. A small shift whose initial- and final-state parts nearly cancel can be off by a larger one. A member with unlike atoms of an element gives the sort that its note names. Unless the quantity names an element, that atom can be of another element from one member to the next, as the one that binds comes first. Outside metals each face has its own zero, its vacuum level, so a change of binding energy between faces includes that of their potentials, and spectra wouldn't show it as it stands. Members can differ in their site and coverage, and their own records have the known errors."], "members": [{"member": "bare monoclinic HfO₂(001)", "note": "2p3/2 of Si in C3H9Si, bonded to 3 C, and to O of the surface; its sort is unchecked against measurements", "r²SCAN": 106.18, "HSE06": 106.2, "PBEsol": 106.14}, {"member": "fluorinated monoclinic HfO₂(001), with 7.6 bridging F per nm²", "note": "2p3/2 of Si in C3H9Si, bonded to 3 C, and to O of the surface; its sort is unchecked against measurements", "r²SCAN": 106.4, "HSE06": 106.46, "PBEsol": 106.33}, {"member": "aminated monoclinic HfO₂(001), with 3.8 bridging NH₂ and 3.8 bridging OH per nm²", "note": "2p3/2 of Si in C3H9Si, bonded to 3 C, and to N of the surface; its sort is unchecked against measurements", "r²SCAN": 105.51, "HSE06": 105.55, "PBEsol": 105.45}, {"member": "hydroxylated monoclinic HfO₂(001), with 7.6 bridging OH per nm²", "note": "2p3/2 of Si in C3H9Si, bonded to 3 C, and to O of the surface; its sort is unchecked against measurements", "r²SCAN": 105.88, "HSE06": 105.94, "PBEsol": 105.82}], "agreement": {"margin": 0.1, "all methods": {"on_each_member's_sign": {"agree": 4, "disagree": 0}, "on_each_pair's_order": {"agree": 6, "disagree": 0}}, "HSE06 against r²SCAN": {"on_each_member's_sign": {"agree": 4, "disagree": 0}, "on_each_pair's_order": {"agree": 6, "disagree": 0}, "mean_difference": 0.045, "mean_absolute_difference_as_percent_of_the_mean_size": 0.0, "mean_absolute_difference_in_changes_between_members_as_percent_of_their_mean_size": 4.7}, "PBEsol against r²SCAN": {"on_each_member's_sign": {"agree": 4, "disagree": 0}, "on_each_pair's_order": {"agree": 6, "disagree": 0}, "mean_difference": -0.0575, "mean_absolute_difference_as_percent_of_the_mean_size": 0.1, "mean_absolute_difference_in_changes_between_members_as_percent_of_their_mean_size": 3.0}}}, {"quantity": "shift from free SiMe3Cl's Si bonded to 3 C and Cl, in eV", "methods_and_checks": ["Plane-wave PAW DFT in VASP 6.6.1, as the difference of total energies with and without a core hole, corrected on a surface for the hole's periodic images. Each functional takes the same structure, which r²SCAN+rVV10 in our DFT code relaxed, mostly from a learned potential's proposal. Each element's binding energies are tied to one measured line, so the functionals' agreement on their size shows little, and it's their changes between members that test them. The runs have a frozen core, and on our test molecules r²SCAN's 2p shifts of Al, Si, P and S were on average 6 to 7% larger than all-electron PySCF's, by up to 0.6 eV, and some metals' were off by as large a share or more. A small shift whose initial- and final-state parts nearly cancel can be off by a larger one. A member with unlike atoms of an element gives the sort that its note names. Unless the quantity names an element, that atom can be of another element from one member to the next, as the one that binds comes first. Outside metals each face has its own zero, its vacuum level, so a change of binding energy between faces includes that of their potentials, and spectra wouldn't show it as it stands. Members can differ in their site and coverage, and their own records have the known errors."], "members": [{"member": "bare monoclinic HfO₂(001)", "note": "2p3/2 of Si in C3H9Si, bonded to 3 C, and to O of the surface; counted from free SiMe3Cl's Si bonded to 3 C and Cl; its sort is unchecked against measurements", "r²SCAN": -0.73, "HSE06": -0.74, "PBEsol": -0.75}, {"member": "fluorinated monoclinic HfO₂(001), with 7.6 bridging F per nm²", "note": "2p3/2 of Si in C3H9Si, bonded to 3 C, and to O of the surface; counted from free SiMe3Cl's Si bonded to 3 C and Cl; its sort is unchecked against measurements", "r²SCAN": -0.52, "HSE06": -0.49, "PBEsol": -0.56}, {"member": "aminated monoclinic HfO₂(001), with 3.8 bridging NH₂ and 3.8 bridging OH per nm²", "note": "2p3/2 of Si in C3H9Si, bonded to 3 C, and to N of the surface; counted from free SiMe3Cl's Si bonded to 3 C and Cl; its sort is unchecked against measurements", "r²SCAN": -1.4, "HSE06": -1.4, "PBEsol": -1.45}, {"member": "hydroxylated monoclinic HfO₂(001), with 7.6 bridging OH per nm²", "note": "2p3/2 of Si in C3H9Si, bonded to 3 C, and to O of the surface; counted from free SiMe3Cl's Si bonded to 3 C and Cl; its sort is unchecked against measurements", "r²SCAN": -1.03, "HSE06": -1.01, "PBEsol": -1.07}], "agreement": {"margin": 0.1, "all methods": {"on_each_member's_sign": {"agree": 4, "disagree": 0}, "on_each_pair's_order": {"agree": 6, "disagree": 0}}, "HSE06 against r²SCAN": {"on_each_member's_sign": {"agree": 4, "disagree": 0}, "on_each_pair's_order": {"agree": 6, "disagree": 0}, "mean_difference": 0.01, "mean_absolute_difference_as_percent_of_the_mean_size": 1.6, "mean_absolute_difference_in_changes_between_members_as_percent_of_their_mean_size": 4.8}, "PBEsol against r²SCAN": {"on_each_member's_sign": {"agree": 4, "disagree": 0}, "on_each_pair's_order": {"agree": 6, "disagree": 0}, "mean_difference": -0.0375, "mean_absolute_difference_as_percent_of_the_mean_size": 4.1, "mean_absolute_difference_in_changes_between_members_as_percent_of_their_mean_size": 3.1}}}, {"quantity": "Cl 2p3/2 binding energy from the clean face's vacuum level, in eV", "methods_and_checks": ["Plane-wave PAW DFT in VASP 6.6.1, as the difference of total energies with and without a core hole, corrected on a surface for the hole's periodic images. Each functional takes the same structure, which r²SCAN+rVV10 in our DFT code relaxed, mostly from a learned potential's proposal. Each element's binding energies are tied to one measured line, so the functionals' agreement on their size shows little, and it's their changes between members that test them. The runs have a frozen core, and on our test molecules r²SCAN's 2p shifts of Al, Si, P and S were on average 6 to 7% larger than all-electron PySCF's, by up to 0.6 eV, and some metals' were off by as large a share or more. A small shift whose initial- and final-state parts nearly cancel can be off by a larger one. A member with unlike atoms of an element gives the sort that its note names. Unless the quantity names an element, that atom can be of another element from one member to the next, as the one that binds comes first. Outside metals each face has its own zero, its vacuum level, so a change of binding energy between faces includes that of their potentials, and spectra wouldn't show it as it stands. Members can differ in their site and coverage, and their own records have the known errors."], "members": [{"member": "bare monoclinic HfO₂(001)", "note": "2p3/2 of Cl, bonded to 2 Hf of the surface; its sort is unchecked against measurements", "r²SCAN": 204.34, "HSE06": 204.36, "PBEsol": 204.37}, {"member": "fluorinated monoclinic HfO₂(001), with 7.6 bridging F per nm²", "note": "2p3/2 of Cl, bonded to Hf of the surface; its sort is unchecked against measurements", "r²SCAN": 203.62, "HSE06": 203.64, "PBEsol": 203.66}, {"member": "aminated monoclinic HfO₂(001), with 3.8 bridging NH₂ and 3.8 bridging OH per nm²", "note": "2p3/2 of Cl, bonded to Hf of the surface; its sort is unchecked against measurements", "r²SCAN": 202.12, "HSE06": 202.1, "PBEsol": 202.2}, {"member": "hydroxylated monoclinic HfO₂(001), with 7.6 bridging OH per nm²", "note": "2p3/2 of Cl, bonded to Hf of the surface; its sort is unchecked against measurements", "r²SCAN": 202.82, "HSE06": 202.81, "PBEsol": 202.9}], "agreement": {"margin": 0.1, "all methods": {"on_each_member's_sign": {"agree": 4, "disagree": 0}, "on_each_pair's_order": {"agree": 6, "disagree": 0}}, "HSE06 against r²SCAN": {"on_each_member's_sign": {"agree": 4, "disagree": 0}, "on_each_pair's_order": {"agree": 6, "disagree": 0}, "mean_difference": 0.0025, "mean_absolute_difference_as_percent_of_the_mean_size": 0.0, "mean_absolute_difference_in_changes_between_members_as_percent_of_their_mean_size": 2.0}, "PBEsol against r²SCAN": {"on_each_member's_sign": {"agree": 4, "disagree": 0}, "on_each_pair's_order": {"agree": 6, "disagree": 0}, "mean_difference": 0.0575, "mean_absolute_difference_as_percent_of_the_mean_size": 0.0, "mean_absolute_difference_in_changes_between_members_as_percent_of_their_mean_size": 2.5}}}, {"quantity": "shift from free SiMe3Cl's Cl bonded to Si, in eV", "methods_and_checks": ["Plane-wave PAW DFT in VASP 6.6.1, as the difference of total energies with and without a core hole, corrected on a surface for the hole's periodic images. Each functional takes the same structure, which r²SCAN+rVV10 in our DFT code relaxed, mostly from a learned potential's proposal. Each element's binding energies are tied to one measured line, so the functionals' agreement on their size shows little, and it's their changes between members that test them. The runs have a frozen core, and on our test molecules r²SCAN's 2p shifts of Al, Si, P and S were on average 6 to 7% larger than all-electron PySCF's, by up to 0.6 eV, and some metals' were off by as large a share or more. A small shift whose initial- and final-state parts nearly cancel can be off by a larger one. A member with unlike atoms of an element gives the sort that its note names. Unless the quantity names an element, that atom can be of another element from one member to the next, as the one that binds comes first. Outside metals each face has its own zero, its vacuum level, so a change of binding energy between faces includes that of their potentials, and spectra wouldn't show it as it stands. Members can differ in their site and coverage, and their own records have the known errors."], "members": [{"member": "bare monoclinic HfO₂(001)", "note": "2p3/2 of Cl, bonded to 2 Hf of the surface; counted from free SiMe3Cl's Cl bonded to Si; its sort is unchecked against measurements", "r²SCAN": -0.98, "HSE06": -0.94, "PBEsol": -0.95}, {"member": "fluorinated monoclinic HfO₂(001), with 7.6 bridging F per nm²", "note": "2p3/2 of Cl, bonded to Hf of the surface; counted from free SiMe3Cl's Cl bonded to Si; its sort is unchecked against measurements", "r²SCAN": -1.7, "HSE06": -1.66, "PBEsol": -1.66}, {"member": "aminated monoclinic HfO₂(001), with 3.8 bridging NH₂ and 3.8 bridging OH per nm²", "note": "2p3/2 of Cl, bonded to Hf of the surface; counted from free SiMe3Cl's Cl bonded to Si; its sort is unchecked against measurements", "r²SCAN": -3.2, "HSE06": -3.2, "PBEsol": -3.12}, {"member": "hydroxylated monoclinic HfO₂(001), with 7.6 bridging OH per nm²", "note": "2p3/2 of Cl, bonded to Hf of the surface; counted from free SiMe3Cl's Cl bonded to Si; its sort is unchecked against measurements", "r²SCAN": -2.51, "HSE06": -2.49, "PBEsol": -2.43}], "agreement": {"margin": 0.1, "all methods": {"on_each_member's_sign": {"agree": 4, "disagree": 0}, "on_each_pair's_order": {"agree": 6, "disagree": 0}}, "HSE06 against r²SCAN": {"on_each_member's_sign": {"agree": 4, "disagree": 0}, "on_each_pair's_order": {"agree": 6, "disagree": 0}, "mean_difference": 0.025, "mean_absolute_difference_as_percent_of_the_mean_size": 1.2, "mean_absolute_difference_in_changes_between_members_as_percent_of_their_mean_size": 1.9}, "PBEsol against r²SCAN": {"on_each_member's_sign": {"agree": 4, "disagree": 0}, "on_each_pair's_order": {"agree": 6, "disagree": 0}, "mean_difference": 0.0575, "mean_absolute_difference_as_percent_of_the_mean_size": 2.7, "mean_absolute_difference_in_changes_between_members_as_percent_of_their_mean_size": 2.5}}}, {"quantity": "C 1s binding energy from the clean face's vacuum level, in eV", "methods_and_checks": ["Plane-wave PAW DFT in VASP 6.6.1, as the difference of total energies with and without a core hole, corrected on a surface for the hole's periodic images. Each functional takes the same structure, which r²SCAN+rVV10 in our DFT code relaxed, mostly from a learned potential's proposal. Each element's binding energies are tied to one measured line, so the functionals' agreement on their size shows little, and it's their changes between members that test them. The runs have a frozen core, and on our test molecules r²SCAN's 2p shifts of Al, Si, P and S were on average 6 to 7% larger than all-electron PySCF's, by up to 0.6 eV, and some metals' were off by as large a share or more. A small shift whose initial- and final-state parts nearly cancel can be off by a larger one. A member with unlike atoms of an element gives the sort that its note names. Unless the quantity names an element, that atom can be of another element from one member to the next, as the one that binds comes first. Outside metals each face has its own zero, its vacuum level, so a change of binding energy between faces includes that of their potentials, and spectra wouldn't show it as it stands. Members can differ in their site and coverage, and their own records have the known errors."], "members": [{"member": "bare monoclinic HfO₂(001)", "note": "1s of C in C3H9Si, bonded to 3 H and Si; its sort is unchecked against measurements", "r²SCAN": 289.33, "HSE06": 289.35, "PBEsol": 289.37}, {"member": "fluorinated monoclinic HfO₂(001), with 7.6 bridging F per nm²", "note": "1s of C in C3H9Si, bonded to 3 H and Si; the mean of 2 at 289.30 and 1 at 289.65 in r²SCAN; its sort is unchecked against measurements", "r²SCAN": 289.42, "HSE06": 289.47, "PBEsol": 289.44}, {"member": "aminated monoclinic HfO₂(001), with 3.8 bridging NH₂ and 3.8 bridging OH per nm²", "note": "1s of C in C3H9Si, bonded to 3 H and Si; its sort is unchecked against measurements", "r²SCAN": 289.07, "HSE06": 289.11, "PBEsol": 289.09}, {"member": "hydroxylated monoclinic HfO₂(001), with 7.6 bridging OH per nm²", "note": "1s of C in C3H9Si, bonded to 3 H and Si; its sort is unchecked against measurements", "r²SCAN": 288.86, "HSE06": 288.9, "PBEsol": 288.86}], "agreement": {"margin": 0.1, "all methods": {"on_each_member's_sign": {"agree": 4, "disagree": 0}, "on_each_pair's_order": {"agree": 5, "disagree": 0, "too_close_to_tell": 1}}, "HSE06 against r²SCAN": {"on_each_member's_sign": {"agree": 4, "disagree": 0}, "on_each_pair's_order": {"agree": 5, "disagree": 0, "too_close_to_tell": 1}, "mean_difference": 0.0375, "mean_absolute_difference_as_percent_of_the_mean_size": 0.0, "mean_absolute_difference_in_changes_between_members_as_percent_of_their_mean_size": 4.6}, "PBEsol against r²SCAN": {"on_each_member's_sign": {"agree": 4, "disagree": 0}, "on_each_pair's_order": {"agree": 5, "disagree": 0, "too_close_to_tell": 1}, "mean_difference": 0.02, "mean_absolute_difference_as_percent_of_the_mean_size": 0.0, "mean_absolute_difference_in_changes_between_members_as_percent_of_their_mean_size": 6.2}}}, {"quantity": "shift from free SiMe3Cl's C bonded to 3 H and Si, in eV", "methods_and_checks": ["Plane-wave PAW DFT in VASP 6.6.1, as the difference of total energies with and without a core hole, corrected on a surface for the hole's periodic images. Each functional takes the same structure, which r²SCAN+rVV10 in our DFT code relaxed, mostly from a learned potential's proposal. Each element's binding energies are tied to one measured line, so the functionals' agreement on their size shows little, and it's their changes between members that test them. The runs have a frozen core, and on our test molecules r²SCAN's 2p shifts of Al, Si, P and S were on average 6 to 7% larger than all-electron PySCF's, by up to 0.6 eV, and some metals' were off by as large a share or more. A small shift whose initial- and final-state parts nearly cancel can be off by a larger one. A member with unlike atoms of an element gives the sort that its note names. Unless the quantity names an element, that atom can be of another element from one member to the next, as the one that binds comes first. Outside metals each face has its own zero, its vacuum level, so a change of binding energy between faces includes that of their potentials, and spectra wouldn't show it as it stands. Members can differ in their site and coverage, and their own records have the known errors."], "members": [{"member": "bare monoclinic HfO₂(001)", "note": "1s of C in C3H9Si, bonded to 3 H and Si; counted from free SiMe3Cl's C bonded to 3 H and Si; its sort is unchecked against measurements", "r²SCAN": -0.82, "HSE06": -0.82, "PBEsol": -0.83}, {"member": "fluorinated monoclinic HfO₂(001), with 7.6 bridging F per nm²", "note": "1s of C in C3H9Si, bonded to 3 H and Si; the mean of 2 at -0.84 and 1 at -0.49 in r²SCAN; counted from free SiMe3Cl's C bonded to 3 H and Si; its sort is unchecked against measurements", "r²SCAN": -0.73, "HSE06": -0.7, "PBEsol": -0.75}, {"member": "aminated monoclinic HfO₂(001), with 3.8 bridging NH₂ and 3.8 bridging OH per nm²", "note": "1s of C in C3H9Si, bonded to 3 H and Si; counted from free SiMe3Cl's C bonded to 3 H and Si; its sort is unchecked against measurements", "r²SCAN": -1.07, "HSE06": -1.05, "PBEsol": -1.11}, {"member": "hydroxylated monoclinic HfO₂(001), with 7.6 bridging OH per nm²", "note": "1s of C in C3H9Si, bonded to 3 H and Si; counted from free SiMe3Cl's C bonded to 3 H and Si; its sort is unchecked against measurements", "r²SCAN": -1.29, "HSE06": -1.27, "PBEsol": -1.33}], "agreement": {"margin": 0.1, "all methods": {"on_each_member's_sign": {"agree": 4, "disagree": 0}, "on_each_pair's_order": {"agree": 5, "disagree": 0, "too_close_to_tell": 1}}, "HSE06 against r²SCAN": {"on_each_member's_sign": {"agree": 4, "disagree": 0}, "on_each_pair's_order": {"agree": 5, "disagree": 0, "too_close_to_tell": 1}, "mean_difference": 0.0175, "mean_absolute_difference_as_percent_of_the_mean_size": 1.8, "mean_absolute_difference_in_changes_between_members_as_percent_of_their_mean_size": 4.7}, "PBEsol against r²SCAN": {"on_each_member's_sign": {"agree": 4, "disagree": 0}, "on_each_pair's_order": {"agree": 5, "disagree": 0, "too_close_to_tell": 1}, "mean_difference": -0.0275, "mean_absolute_difference_as_percent_of_the_mean_size": 2.8, "mean_absolute_difference_in_changes_between_members_as_percent_of_their_mean_size": 5.7}}}, {"quantity": "shift from the substrate's own line, of a surface atom that the species has changed, in eV", "methods_and_checks": ["Plane-wave PAW DFT in VASP 6.6.1, as the difference of total energies with and without a core hole, corrected on a surface for the hole's periodic images. Each functional takes the same structure, which r²SCAN+rVV10 in our DFT code relaxed, mostly from a learned potential's proposal. Each element's binding energies are tied to one measured line, so the functionals' agreement on their size shows little, and it's their changes between members that test them. The runs have a frozen core, and on our test molecules r²SCAN's 2p shifts of Al, Si, P and S were on average 6 to 7% larger than all-electron PySCF's, by up to 0.6 eV, and some metals' were off by as large a share or more. A small shift whose initial- and final-state parts nearly cancel can be off by a larger one. A member with unlike atoms of an element gives the sort that its note names. Unless the quantity names an element, that atom can be of another element from one member to the next, as the one that binds comes first. Outside metals each face has its own zero, its vacuum level, so a change of binding energy between faces includes that of their potentials, and spectra wouldn't show it as it stands. Members can differ in their site and coverage, and their own records have the known errors."], "members": [{"member": "bare monoclinic HfO₂(001)", "note": "4f7/2 of surface Hf bonded to 4 O, and to Cl of the species; its sort is unchecked against measurements", "r²SCAN": 0.0, "HSE06": 0.01, "PBEsol": 0.02}, {"member": "fluorinated monoclinic HfO₂(001), with 7.6 bridging F per nm²", "note": "4f7/2 of surface Hf bonded to 4 O and 2 F, and to Cl of the species; its sort is unchecked against measurements", "r²SCAN": 0.5, "HSE06": 0.54, "PBEsol": 0.45}, {"member": "aminated monoclinic HfO₂(001), with 3.8 bridging NH₂ and 3.8 bridging OH per nm²", "note": "4f7/2 of surface Hf bonded to 5 O and N, and to Cl of the species; its sort is unchecked against measurements", "r²SCAN": -0.23, "HSE06": -0.25, "PBEsol": -0.22}, {"member": "hydroxylated monoclinic HfO₂(001), with 7.6 bridging OH per nm²", "note": "4f7/2 of surface Hf bonded to 6 O, and to Cl of the species; its sort is unchecked against measurements", "r²SCAN": -0.1, "HSE06": -0.11, "PBEsol": -0.09}], "agreement": {"margin": 0.1, "all methods": {"on_each_member's_sign": {"agree": 2, "disagree": 0, "too_close_to_tell": 2}, "on_each_pair's_order": {"agree": 5, "disagree": 0, "too_close_to_tell": 1}}, "HSE06 against r²SCAN": {"on_each_member's_sign": {"agree": 2, "disagree": 0, "too_close_to_tell": 2}, "on_each_pair's_order": {"agree": 5, "disagree": 0, "too_close_to_tell": 1}, "mean_difference": 0.005, "mean_absolute_difference_as_percent_of_the_mean_size": 9.6, "mean_absolute_difference_in_changes_between_members_as_percent_of_their_mean_size": 8.7}, "PBEsol against r²SCAN": {"on_each_member's_sign": {"agree": 2, "disagree": 0, "too_close_to_tell": 2}, "on_each_pair's_order": {"agree": 5, "disagree": 0, "too_close_to_tell": 1}, "mean_difference": -0.0025, "mean_absolute_difference_as_percent_of_the_mean_size": 10.8, "mean_absolute_difference_in_changes_between_members_as_percent_of_their_mean_size": 9.2}}}]}